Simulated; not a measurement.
{"formula": "Zn3Si4O10(OH)2", "space_group": "P-1", "property": "one free layer's structure and bands, and the energy to peel it off the crystal", "method": {"name": "r²SCAN+rVV10, with HSE06 for the gap that is marked so", "program": "dft", "known_error": "In our tests its exfoliation energies lay within the wide scatter of measurements for three crystals and 35% under the one measurement for a fourth, the gaps of 11 monolayers were on average a fifth narrower than tunnelling spectra give on a substrate (which itself narrows them), and the ionisation energies of three dichalcogenides were within 0.15 eV of the usual values on a substrate, so that with the narrow gaps their affinities came out 0.4 to 0.6 eV too large, while wide-gap BN's ionisation energy was 1.5 eV too small. Those tests were all without HSE06."}, "notes": ["The layer's values leave out spin–orbit coupling.", "The shortest contact between the crystal's layers is O–O.", "The layer was relaxed with about 14 Å of vacuum between its images, keeping its symmetry, and wasn't tested for distortions or unstable vibrations. Its cell is converged to about 0.3% by its stress, with any steps made between relaxations in fixed cells.", "The space group and the ground state are the bulk crystal's, as are the sizes of the errors in the later notes, though their warnings about the method hold for the layer too.", "The remaining notes are on the crystal's structure and ground state.", "The gap in r²SCAN+rVV10 is typically 20 to 30% too narrow, by our tests."], "caution": "Some of these results are doubtful; see the notes after them.", "structure": {"free_layer": {"layer_group_in_its_standard_setting": "c2/m11", "cell": {"a": 5.305, "b": 5.305, "gamma": 120.0}, "columns": ["element", "x", "y", "height_Å"], "atoms": [["Zn", 0.0, 0.0, 0.0], ["Zn", 0.3329, 0.6657, 0.0], ["Zn", 0.6671, 0.3343, 0.0], ["H", 0.6683, 0.0, -2.028], ["H", 0.3317, 0.0, 2.028], ["Si", 0.3332, 0.3334, -2.74], ["Si", 0.9997, 0.6666, -2.74], ["Si", 0.0003, 0.3334, 2.74], ["Si", 0.6668, 0.6666, 2.74], ["O", 0.173, 0.5066, -3.284], ["O", 0.6664, 0.4934, -3.284], ["O", 0.1598, 0.0, -3.282], ["O", 0.3333, 0.3338, -1.115], ["O", 0.9995, 0.6662, -1.115], ["O", 0.6671, 0.0, -1.065], ["O", 0.3329, 0.0, 1.065], ["O", 0.0005, 0.3338, 1.115], ["O", 0.6667, 0.6662, 1.115], ["O", 0.8402, 0.0, 3.282], ["O", 0.3336, 0.5066, 3.284], ["O", 0.827, 0.4934, 3.284]], "relaxed_in": "r²SCAN+rVV10"}, "bulk_crystal": {"cell": {"a": 5.294, "b": 5.295, "c": 9.39, "alpha": 79.89, "beta": 84.07, "gamma": 60.17}, "sites": [["Zn", "1a", 0, 0, 0], ["Zn", "2i", 0.333, 0.3341, -0.0002], ["H", "2i", 0.3394, 0.0644, 0.7805], ["Si", "2i", 0.0117, 0.753, 0.7035], ["Si", "2i", 0.3216, 0.5799, 0.2965], ["O", "2i", 0.0048, 0.701, 0.8792], ["O", "2i", 0.1266, 0.8967, 0.3538], ["O", "2i", 0.1782, 0.3706, 0.356], ["O", "2i", 0.3281, 0.6306, 0.1208], ["O", "2i", 0.3375, 0.0334, 0.8847], ["O", "2i", 0.3472, 0.5773, 0.6459]], "relaxed_in": "r²SCAN+rVV10", "starting_structure": "a guess, made by putting other elements into another crystal's structure, and relaxing or resizing it with learned potentials"}}, "values": {"exfoliation_energy_meV_per_Å2": 15.9, "exfoliation_energy_meV_per_atom": 18, "layer_band_gap_eV": 4.59, "layer_gap_is_direct": true, "layer_valence_top_at": "Γ", "layer_conduction_bottom_at": "Γ", "layer_band_gap_hse06_eV": 5.99, "layer_ionisation_energy_eV": 7.54, "layer_electron_affinity_eV": 2.95, "layer_magnetic_order": "none", "layer_thickness_between_outermost_nuclei_Å": 6.57, "layer_strain_when_freed_percent": {"least": -0.1, "greatest": 0.3}, "layer_spacing_in_the_crystal_Å": 9.24, "shortest_contact_between_layers_Å": 2.97}, "ground_state": {"method": "r²SCAN+rVV10", "program": "dft", "energy_above_hull_meV_per_atom": 0, "magnetic_order": "none"}, "notes_on_the_results": {"notes": ["Where the edges lie is less sure than the gap, since other valleys may come close.", "In HSE06, by the DFT code, at the same positions and without spin–orbit coupling, the layer's gap is 5.99 eV, direct or nearly so. The crystal's gap in HSE06 is 5.83 eV."]}, "run_times": {"this_property": ["r²SCAN+rVV10 single point, 7 runs (21 atoms): from 6 s to 12 s (both of those: 75 k-points) on 16 vCPUs (Intel Xeon), summing to 66 s.", "r²SCAN+rVV10 single point (21 atoms, 25 k-points, cell with vacuum): 15 s on 4 vCPUs (Intel Xeon).", "r²SCAN+rVV10 relaxation in a fixed cell, 5 runs (21 atoms): from 7 s (25 k-points, cell with vacuum, 5 steps) to 12 s (75 k-points, 7 steps) on 16 vCPUs, summing to 48 s.", "r²SCAN+rVV10 single point with band energies, 2 runs (21 atoms, 25 k-points, cell with vacuum): 12 s (bands at 10 k-points) and 17 s (bands at 55 k-points) on 16 vCPUs (Intel Xeon).", "HSE06 single point with band energies, 2 runs (21 atoms, bands at 2 k-points): 25 s (12 k-points, cell with vacuum) and 27 s (30 k-points) on 16 vCPUs (Intel Xeon).", "Together these used 53 vCPU-minutes."]}}